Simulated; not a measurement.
{"formula": "Ca5Bi3", "space_group": "P6_3/mcm", "property": "magnetic moments under pressure", "method": {"name": "r²SCAN+rVV10, from cells of slightly less and more volume with the shape and atoms relaxed, at 0 K", "program": "dft", "known_error": "In our tests of r²SCAN on three strongly magnetic metals, the net moment's fall with pressure was within 12% of the measured one in two of them, but three times too small in YFe₂, and in 29 crystals whose d ln m/d ln V was 1 or more, another meta-GGA found no magnetic order in half, and typically differed by a factor of two in the rest."}, "notes": ["The values leave out spin–orbit coupling.", "The remaining notes are on the crystal's structure and ground state.", "r²SCAN+rVV10 can give a metal moments that are too large, or that the real one lacks, and can choose the wrong order."], "caution": "The crystal's structure or ground state is in some doubt; see the notes after the results.", "structure": {"cell": {"a": 9.161, "c": 7.05}, "sites": [["Ca", "4d", "1/3", "2/3", 0], ["Ca", "6g", 0.2498, 0, 0.25], ["Bi", "6g", 0.6105, 0, 0.25]], "relaxed_in": "r²SCAN+rVV10", "starting_structure": "a calculated one from the Materials Cloud three-dimensional crystals database, as copied in the data set Massive Atomic Diversity"}, "values": {"log_moment_slope_with_log_volume": -0.23, "hydrostatic_bulk_modulus_GPa": 35.4}, "ground_state": {"method": "r²SCAN+rVV10", "program": "dft", "energy_above_hull_meV_per_atom": 11, "magnetic_order": "ferromagnetic", "kind_of_order_is_decided_in_this_method": false}, "notes_on_the_results": {"notes": ["With 2% less and more volume (steps of 0.02 in ln V), and the shape and atoms relaxed, in the same magnetic order, the pressure changes by +0.74 and −0.68 GPa, which is a bulk modulus of 35.4 GPa. Each 1% of volume changes a by 0.23% and c by 0.54%.", "The integral of the spin density's size, which is 0.12 μB per atom, changes by +0.50% when squeezed and by −0.41% when stretched, so d ln m/d ln V is −0.23. The net moment changes by +0.007 and −0.006 μB per formula unit.", "The remaining notes are on the crystal's structure and ground state.", "The crystal lies 11 meV per atom above another structure of this formula, one from the Materials Project in space group Pnma.", "The magnetic order is undecided, since a rougher run with opposed spins, which are slight within the atomic spheres, ended near or below parallel spins and wasn't followed up."]}, "run_times": {"this_property": ["r²SCAN+rVV10 relaxation in a fixed cell, 5 runs (16 atoms, 252 k-points, spin-polarised): from 25 s (1 step) to 48 s (3 steps) on 16 vCPUs (AMD EPYC), summing to 3.2 min."]}}